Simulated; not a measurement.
{"material": "amorphous Si₆₅Al₃₀B₅ oxynitride with 56% N", "family": "silicate glasses and oxynitrides", "design": {"base": "Si", "second": "B", "second_percent": 5, "third": "Al", "third_percent": 30, "fourth": null, "fourth_percent": 0, "nitrogen": 56}, "nominal_atomic_percent": {"Al": 12.37, "B": 2.06, "N": 32.91, "O": 25.86, "Si": 26.8}, "method": "One cell of this glass, which learned potentials quenched from the melt and DFT then relaxed. One cell's values scatter about the glass's. Springs kept the hot anions from pairing. So fast a quench leaves more disorder than a real glass has, and the composition may really crystallise or unmix. VASP then calculated the cells in r²SCAN+rVV10 at one k-point, without spin. A cell counts as relaxed if no force is over 0.15 eV/Å. A learned potential proposes how the ions follow a strain or a field, and directions in which it slides are pinned. That can leave one cell's modulus a fifth too high. The moduli are Voigt's averages, an upper bound. Neighbours are counted within 1.32 times the cation's usual distance to its three nearest anions, and their means are over the cations. The mean bond length averages each kind of bond's median. The formation energy is from the elements' crystals and molecules, whose runs had their own cutoff and k-meshes, with no correction. The electrons' responses are plain r²SCAN's. The spectrum is of independent electrons on a finer mesh, with the empty bands raised by HSE06's shift. Tauc's line is fitted where α is 30,000 to 200,000 per cm, and no gap is given where it ends well below the cells' lowest transitions. The index is at 633 nm, from ε∞ in a finite field, with that spectrum's dispersion.", "check_against_measurements": {"summary": "Against measurements on dense films and bulk glasses of oxides and oxynitrides, this method's mean error, and its root-mean-square error in a change, were: density 1% low and 5% (45 cases); Young's modulus 18% low and 21% (29 cases); index 1% high and 3% (34 cases); dielectric constant κ 3% low and 37% (76 cases); Tauc gap 13% low and 23% (31 cases, and 1 with no value). Over amorphous materials of all sorts, they were 1% high and 2% for 50 bond lengths, and 1% high and 13% for 53 coordination numbers. No formation energy or thermal conductivity was compared.", "properties": {"density": {"bar": "met", "least_change_taken_as_resolved": "12%"}, "Young's modulus": {"bar": "missed, with an error in a change of 21% (23% among films), against a bar of 11% and 64% for predicting no change", "least_change_taken_as_resolved": "26%"}, "refractive index": {"bar": "missed, with an error in a change of 4.1% among films, against a bar of 3.5% and 19% for predicting no change", "least_change_taken_as_resolved": "7%"}, "dielectric constant κ": {"bar": "missed, with an error in a change of 37% (45% among films), against a bar of 15% and 90% for predicting no change", "least_change_taken_as_resolved": "45%"}, "Tauc gap": {"bar": "missed, with an error in a change of 23%, against a bar of 9% and 39% for predicting no change", "least_change_taken_as_resolved": "26%"}, "mean bond length": {"bar": "missed, with an error in a change of 2.7% among films, against a bar of 2% and 22% for predicting no change", "least_change_taken_as_resolved": "4%"}, "mean coordination number": {"bar": "missed, with an error in a change of 13% (15% among films), against a bar of 10% and 69% for predicting no change", "least_change_taken_as_resolved": "17%"}}}, "atoms_in_the_cell": {"Al": 12, "B": 2, "N": 32, "O": 25, "Si": 26}, "density_g_per_cm3": 3.007, "youngs_modulus_gpa": 211.145, "mean_coordination": 4.1, "mean_bond_length_angstrom": 1.751, "formation_energy_ev_per_atom": -1.897, "static_dielectric_constant": 8.785, "refractive_index": 1.865, "tauc_gap_ev": 5.184, "bulk_modulus_gpa": 145.901, "shear_modulus_gpa": 83.867, "electronic_dielectric_constant": 3.402, "hse06_gap_between_levels_at_gamma_ev": 4.511, "failures": [], "structure_from_the_learned_potential": {"cubic_cell_side_angstrom": 10.212, "positions_angstrom": {"Al": [[8.905, 5.567, 0.156], [7.669, 5.086, 5.888], [1.461, 8.567, 9.755], [3.266, 0.806, 3.87], [6.633, 3.269, 0.035], [3.675, 0.126, 9.365], [5.72, 9.21, 7.453], [2.015, 5.737, 4.529], [1.783, 1.317, 7.976], [3.897, 5.096, 0.167], [1.037, 4.624, 1.561], [5.469, 3.931, 7.589]], "B": [[3.483, 3.449, 5.453], [4.942, 9.296, 2.706]], "N": [[6.315, 1.591, 0.937], [9.831, 9.315, 8.905], [3.083, 5.812, 8.709], [3.507, 1.032, 7.788], [3.143, 9.889, 5.249], [7.38, 8.414, 7.494], [5.729, 0.407, 6.214], [10.173, 0.844, 3.898], [4.802, 0.44, 3.068], [7.651, 9.21, 4.762], [3.444, 8.382, 9.676], [9.229, 1.993, 9.016], [2.289, 2.03, 2.844], [10.208, 3.651, 2.832], [9.11, 5.884, 1.927], [8.11, 6.73, 5.12], [4.361, 8.056, 6.896], [8.902, 3.953, 6.879], [3.782, 3.96, 6.767], [8.351, 1.302, 6.2], [2.826, 4.309, 1.421], [1.635, 8.051, 7.948], [0.175, 4.654, 10.087], [4.616, 8.19, 3.621], [7.727, 9.722, 9.993], [0.737, 0.459, 6.786], [1.295, 3.236, 7.999], [5.424, 9.071, 1.313], [4.674, 6.409, 1.322], [5.11, 3.18, 2.962], [9.535, 8.402, 2.936], [2.93, 4.169, 4.335]], "O": [[3.596, 1.116, 0.638], [5.809, 7.268, 9.356], [6.784, 2.761, 8.21], [5.342, 5.61, 3.92], [7.011, 1.519, 3.808], [1.73, 0.256, 9.578], [1.319, 5.083, 6.328], [2.617, 7.167, 5.139], [6.219, 3.883, 5.669], [5.074, 4.021, 9.498], [1.123, 2.332, 0.463], [9.512, 0.565, 1.267], [9.774, 8.396, 6.273], [6.934, 7.276, 2.676], [0.733, 7.535, 0.772], [6.563, 5.527, 7.4], [7.671, 4.347, 3.864], [7.35, 4.964, 9.739], [8.4, 6.958, 9.262], [1.224, 6.155, 2.977], [7.809, 3.603, 1.411], [5.439, 10.058, 9.07], [1.508, 9.987, 1.943], [3.737, 2.082, 5.223], [0.55, 2.658, 5.35]], "Si": [[8.669, 4.333, 2.539], [4.062, 0.739, 6.261], [5.344, 6.826, 2.847], [6.217, 0.033, 0.315], [8.249, 2.438, 7.547], [0.718, 2.386, 3.588], [8.011, 7.854, 3.722], [0.299, 3.125, 9.511], [0.506, 9.091, 7.367], [3.743, 8.306, 5.226], [4.781, 7.793, 0.374], [2.528, 4.658, 7.624], [9.945, 1.046, 5.598], [9.154, 0.446, 9.888], [7.058, 0.575, 5.175], [0.091, 7.07, 2.179], [5.859, 1.654, 2.59], [10.153, 9.973, 2.557], [8.188, 8.167, 6.043], [6.01, 4.145, 4.054], [0.323, 3.797, 6.609], [8.289, 8.588, 8.896], [6.898, 6.232, 8.815], [2.078, 1.158, 1.115], [3.223, 7.51, 8.115], [3.374, 3.521, 2.778]]}}, "structure_relaxed_by_dft": {"cubic_cell_side_angstrom": 10.203, "positions_angstrom": {"Al": [[8.905, 5.572, 0.161], [7.667, 5.068, 5.862], [1.454, 8.561, 9.743], [3.276, 0.817, 3.874], [6.624, 3.268, 0.031], [3.675, 0.12, 9.351], [5.719, 9.191, 7.438], [2.01, 5.739, 4.519], [1.787, 1.326, 7.972], [3.898, 5.089, 0.17], [1.051, 4.613, 1.561], [5.468, 3.926, 7.563]], "B": [[3.481, 3.461, 5.448], [4.931, 9.292, 2.705]], "N": [[6.316, 1.591, 0.921], [9.829, 9.313, 8.9], [3.07, 5.806, 8.715], [3.518, 1.063, 7.79], [3.141, 9.895, 5.255], [7.377, 8.399, 7.49], [5.73, 0.403, 6.211], [10.158, 0.846, 3.895], [4.807, 0.442, 3.067], [7.648, 9.196, 4.761], [3.441, 8.372, 9.671], [9.22, 1.996, 9.007], [2.284, 2.02, 2.84], [10.198, 3.652, 2.83], [9.073, 5.892, 1.938], [8.111, 6.719, 5.116], [4.354, 8.047, 6.891], [8.893, 3.948, 6.872], [3.776, 3.978, 6.759], [8.343, 1.299, 6.195], [2.837, 4.295, 1.418], [1.641, 8.047, 7.938], [0.181, 4.647, 10.097], [4.592, 8.182, 3.619], [7.722, 9.705, 9.995], [0.743, 0.465, 6.782], [1.291, 3.239, 7.988], [5.422, 9.066, 1.312], [4.669, 6.405, 1.326], [5.107, 3.173, 2.962], [9.525, 8.396, 2.928], [2.925, 4.174, 4.328]], "O": [[3.602, 1.097, 0.638], [5.802, 7.246, 9.349], [6.773, 2.756, 8.2], [5.349, 5.608, 3.933], [7.019, 1.513, 3.796], [1.736, 0.247, 9.569], [1.311, 5.089, 6.311], [2.588, 7.175, 5.141], [6.206, 3.863, 5.677], [5.077, 4.029, 9.487], [1.133, 2.325, 0.456], [9.495, 0.581, 1.273], [9.768, 8.39, 6.273], [6.915, 7.282, 2.68], [0.723, 7.523, 0.758], [6.56, 5.521, 7.382], [7.669, 4.337, 3.889], [7.367, 4.946, 9.716], [8.399, 6.952, 9.255], [1.215, 6.134, 2.959], [7.77, 3.613, 1.427], [5.438, 10.026, 9.052], [1.499, 9.971, 1.936], [3.74, 2.091, 5.219], [0.551, 2.659, 5.347]], "Si": [[8.656, 4.333, 2.545], [4.068, 0.755, 6.262], [5.328, 6.821, 2.854], [6.209, 0.031, 0.31], [8.239, 2.435, 7.538], [0.716, 2.385, 3.585], [8.009, 7.84, 3.72], [0.296, 3.124, 9.509], [0.515, 9.085, 7.358], [3.728, 8.303, 5.223], [4.783, 7.785, 0.376], [2.521, 4.656, 7.621], [9.936, 1.037, 5.595], [9.139, 0.451, 9.884], [7.056, 0.57, 5.167], [0.079, 7.063, 2.169], [5.866, 1.652, 2.577], [10.138, 9.963, 2.554], [8.185, 8.151, 6.038], [6.001, 4.134, 4.057], [0.322, 3.797, 6.601], [8.291, 8.579, 8.889], [6.896, 6.217, 8.802], [2.077, 1.143, 1.107], [3.221, 7.494, 8.111], [3.374, 3.517, 2.778]]}}, "run_times": ["melt and quench on the learned potential PET-MAD-S 1.6 (with VASP's single points, to correct its pressure), 6 runs (97 atoms): 6,031 to 6,900 s each on 4 vCPUs (AMD EPYC).", "r²SCAN+rVV10 relaxation in VASP, 6 runs (97 atoms): 183 to 327 s each on 16 vCPUs (AMD EPYC, Intel Xeon).", "r²SCAN response to a field in VASP, 4 runs (97 atoms): 406 to 1,030 s each on 16 vCPUs (AMD EPYC, Intel Xeon).", "r²SCAN+rVV10 force constants in VASP, 4 runs (97 atoms): 385 to 443 s each on 16 vCPUs (AMD EPYC, Intel Xeon).", "r²SCAN+rVV10 elastic constants in VASP, 6 runs (97 atoms): 520 to 771 s each on 16 vCPUs (AMD EPYC, Intel Xeon).", "HSE06 levels in VASP, 4 runs (97 atoms): 90 to 120 s each on 16 vCPUs (AMD EPYC, Intel Xeon).", "r²SCAN optical spectrum in VASP, 4 runs (97 atoms): 283 to 428 s each on 16 vCPUs (AMD EPYC, Intel Xeon)."]}